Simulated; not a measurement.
{"series": "A film of a wurtzite-type crystal (0001), 8 cation planes thick, at the polar bulk's lattice, between Nb(110) electrodes", "what_changes": "the film", "about": "These values are gathered from the members' own records, and the series may have further members that aren't given here. A pair of members is compared in the methods that have both. The methods disagree on it if two put it in opposite orders, each by more than any stated margin, and it's otherwise too close to tell if one is within that margin. Signs are counted likewise. A percentage is null where the mean size is within the margin. Agreement between methods doesn't show that they're right.", "quantities": [{"quantity": "the electron barrier at the top electrode, with the polarisation pointing towards it, with HSE06's band edges, in eV", "methods_and_checks": ["Each is a shorted, periodic stack at 0 K, relaxed in r²SCAN+rVV10 in VASP from one domain, with interfaces that the learned potential PET-MAD proposed. The other methods are single points on that structure. The electrodes are strained onto the film, by amounts and in cells that can differ between members. An alloy is one ordered arrangement. A stack with an electrode of pure Fe, Co or Ni has collinear spin, and any other has no spin, even if it's magnetic. A barrier is the distance from the Fermi level to the film's band edge, extrapolated to its outermost cations along the straight line of the electrostatic potential at its middle's atoms, whose slope is the field. In a polar (001) fluorite that line is fitted with a tail from each face, which falls to 31% a plane, so its field is the one that the middle would have without the faces' distortions. The values with HSE06's edges are r²SCAN+rVV10's, moved by HSE06's shift of the edge in the film's bulk, so for one bulk their changes are r²SCAN+rVV10's own. These ideal interfaces miss our marks against measured ones, which are rough, oxidised and full of defects. Our 52 barriers with HSE06's edges are a mean of 0.6 eV (28%) off, counting three that we couldn't calculate as wholly wrong, and their changes between electrodes 0.47 eV (94%), with 71% of signs right. In GaN the Fermi level always came out too near the valence band, by up to 1.2 eV. In our own tests, HSE06 in the whole stack differed from its edges alone by a mean of 0.15 eV, and by up to 0.7 (25%). An electrode twice as thick moved two stacks' barriers by up to 0.07 eV (3%), and Quantum ESPRESSO matched VASP's PBEsol barriers to a mean of 0.01 eV (under 1%). Faces of nearly the same energy can have very different barriers, and the search can miss a lower one. Between HfO₂, Hf₀.₅Zr₀.₅O₂ and ZrO₂ on one electrode, beyond the usual shift between those films, 30% of the barriers differed by over 0.25 eV (14% of their mean), and the worst by 2.5 eV, which can reverse the change on switching. So such a difference may come from the face that was found, and not from the film or electrode."], "members": [{"member": "AlN", "note": "Its cell has 67 Å², with an electrode strained by up to 4%.", "HSE06's edges on r²SCAN+rVV10's line-up": 2.84}, {"member": "Al₀.₆₇Sc₀.₃₃N", "note": "Its cell has 83 Å², with an electrode strained by up to 5%.", "HSE06's edges on r²SCAN+rVV10's line-up": 1.21}, {"member": "GaN", "note": "Its cell has 44 Å², with an electrode strained by up to 3%. The film is reconstructed at the face that the polarisation points towards, which can move a barrier by several tenths of an eV. It has doubts on a distorted electrode and carriers that may spill into the film in r²SCAN+rVV10. ", "HSE06's edges on r²SCAN+rVV10's line-up": 1.35}]}, {"quantity": "the electron barrier at the top electrode, with the polarisation pointing towards it, in eV", "methods_and_checks": ["Each is a shorted, periodic stack at 0 K, relaxed in r²SCAN+rVV10 in VASP from one domain, with interfaces that the learned potential PET-MAD proposed. The other methods are single points on that structure. The electrodes are strained onto the film, by amounts and in cells that can differ between members. An alloy is one ordered arrangement. A stack with an electrode of pure Fe, Co or Ni has collinear spin, and any other has no spin, even if it's magnetic. A barrier is the distance from the Fermi level to the film's band edge, extrapolated to its outermost cations along the straight line of the electrostatic potential at its middle's atoms, whose slope is the field. In a polar (001) fluorite that line is fitted with a tail from each face, which falls to 31% a plane, so its field is the one that the middle would have without the faces' distortions. These ideal interfaces miss our marks against measured ones, which are rough, oxidised and full of defects. Our 52 barriers with HSE06's edges are a mean of 0.6 eV (28%) off, counting three that we couldn't calculate as wholly wrong, and their changes between electrodes 0.47 eV (94%), with 71% of signs right. In GaN the Fermi level always came out too near the valence band, by up to 1.2 eV. In our own tests, HSE06 in the whole stack differed from its edges alone by a mean of 0.15 eV, and by up to 0.7 (25%). An electrode twice as thick moved two stacks' barriers by up to 0.07 eV (3%), and Quantum ESPRESSO matched VASP's PBEsol barriers to a mean of 0.01 eV (under 1%). Faces of nearly the same energy can have very different barriers, and the search can miss a lower one. Between HfO₂, Hf₀.₅Zr₀.₅O₂ and ZrO₂ on one electrode, beyond the usual shift between those films, 30% of the barriers differed by over 0.25 eV (14% of their mean), and the worst by 2.5 eV, which can reverse the change on switching. So such a difference may come from the face that was found, and not from the film or electrode."], "members": [{"member": "AlN", "note": "Its cell has 67 Å², with an electrode strained by up to 4%.", "r²SCAN+rVV10": 2.74, "PBEsol": 2.26, "LDA": 2.34, "RPBE": 2.35, "TASK": 3.51}, {"member": "Al₀.₆₇Sc₀.₃₃N", "note": "Its cell has 83 Å², with an electrode strained by up to 5%.", "r²SCAN+rVV10": 0.88, "PBEsol": 0.66, "LDA": 0.62, "RPBE": 0.76, "TASK": 1.17}, {"member": "GaN", "note": "Its cell has 44 Å², with an electrode strained by up to 3%. The film is reconstructed at the face that the polarisation points towards, which can move a barrier by several tenths of an eV. It has doubts on a distorted electrode and carriers that may spill into the film in r²SCAN+rVV10. ", "r²SCAN+rVV10": 0.98, "PBEsol": 0.71, "LDA": 0.77, "RPBE": 0.78}], "agreement": {"margin": 0.05, "all methods": {"on_each_member's_sign": {"agree": 3, "disagree": 0}, "on_each_pair's_order": {"agree": 2, "disagree": 0, "too_close_to_tell": 1}}, "PBEsol against r²SCAN+rVV10": {"on_each_member's_sign": {"agree": 3, "disagree": 0}, "on_each_pair's_order": {"agree": 2, "disagree": 0, "too_close_to_tell": 1}, "mean_difference": -0.323, "mean_absolute_difference_as_percent_of_the_mean_size": 21.1, "mean_absolute_difference_in_changes_between_members_as_percent_of_their_mean_size": 14.0}, "LDA against r²SCAN+rVV10": {"on_each_member's_sign": {"agree": 3, "disagree": 0}, "on_each_pair's_order": {"agree": 3, "disagree": 0}, "mean_difference": -0.29, "mean_absolute_difference_as_percent_of_the_mean_size": 18.9, "mean_absolute_difference_in_changes_between_members_as_percent_of_their_mean_size": 10.2}, "RPBE against r²SCAN+rVV10": {"on_each_member's_sign": {"agree": 3, "disagree": 0}, "on_each_pair's_order": {"agree": 2, "disagree": 0, "too_close_to_tell": 1}, "mean_difference": -0.237, "mean_absolute_difference_as_percent_of_the_mean_size": 15.4, "mean_absolute_difference_in_changes_between_members_as_percent_of_their_mean_size": 14.5}, "TASK against r²SCAN+rVV10": {"on_each_member's_sign": {"agree": 2, "disagree": 0}, "on_each_pair's_order": {"agree": 1, "disagree": 0}, "mean_difference": 0.53, "mean_absolute_difference_as_percent_of_the_mean_size": 29.3, "mean_absolute_difference_in_changes_between_members_as_percent_of_their_mean_size": 25.8}}}, {"quantity": "the electron barrier at the top electrode, with the polarisation pointing away from it, with HSE06's band edges, in eV"}, {"quantity": "the electron barrier at the top electrode, with the polarisation pointing away from it, in eV"}, {"quantity": "the upward polarisation in the film's middle, as a share of the bulk's at the same strain, after relaxing from the upward state", "methods_and_checks": ["Each is a shorted, periodic stack at 0 K, relaxed in r²SCAN+rVV10 in VASP from one domain, with interfaces that the learned potential PET-MAD proposed. The other methods are single points on that structure. The electrodes are strained onto the film, by amounts and in cells that can differ between members. An alloy is one ordered arrangement. A stack with an electrode of pure Fe, Co or Ni has collinear spin, and any other has no spin, even if it's magnetic. The barriers' changes on switching also miss our mark. Eight are a mean of 0.7 eV (130%) from measured ones, which is worse than guessing no change. SrRuO₃'s screening length on BaTiO₃ is 2.1 and 3.4 times two measured ones. An electrode twice as thick moved two stacks' changes by 0.05 eV (14 and 10%). Faces of nearly the same energy can have very different barriers, and the search can miss a lower one. Between HfO₂, Hf₀.₅Zr₀.₅O₂ and ZrO₂ on one electrode, beyond the usual shift between those films, 30% of the barriers differed by over 0.25 eV (14% of their mean), and the worst by 2.5 eV, which can reverse the change on switching. So such a difference may come from the face that was found, and not from the film or electrode."], "members": [{"member": "AlN", "note": "Its cell has 67 Å², with an electrode strained by up to 4%.", "r²SCAN+rVV10": 1.01}, {"member": "Al₀.₆₇Sc₀.₃₃N", "note": "Its cell has 83 Å², with an electrode strained by up to 5%.", "r²SCAN+rVV10": 1.01}, {"member": "GaN", "note": "Its cell has 44 Å², with an electrode strained by up to 3%. The film is reconstructed at the face that the polarisation points towards, which can move a barrier by several tenths of an eV. It has doubts on a distorted electrode and carriers that may spill into the film in r²SCAN+rVV10. ", "r²SCAN+rVV10": 1.01}]}, {"quantity": "the top electrode's electron barrier with the polarisation pointing away from it, less that with it pointing towards it, in eV"}, {"quantity": "the top electrode's effective screening length, in Å"}, {"quantity": "the field along the polarisation, in MV/cm"}]}